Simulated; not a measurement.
{"formula": "MgV2O6", "space_group": "C2/m", "property": "band gap under pressure", "method": {"name": "r²SCAN, from cells of slightly less and more volume with the shape and atoms relaxed, at 0 K", "program": "dft", "known_error": "In our tests of r²SCAN on nine mostly stiff crystals without moments, the gap's dE/d ln V was on average 1.0 eV from the measured one and its dE/dP 7 meV per GPa, though a soft crystal's error per GPa can be many times that."}, "notes": ["The remaining notes are on the crystal's structure and ground state.", "A real form can lie above another if it is made at high pressure or temperature. DFT can also misrank two forms, as r²SCAN puts rutile above anatase, and hcp Co above bcc.", "In our tests on thirteen oxides of pentavalent V, the gap in r²SCAN was from 13% narrower than the measured one to 30% wider, and more often wider."], "caution": "The crystal's structure or ground state is in some doubt; see the notes after the results.", "values": {"gap_slope_with_pressure_meV_per_GPa": -66.1, "gap_slope_with_log_volume_eV": 1.99, "least_direct_gap_slope_with_log_volume_eV": 2.22, "hydrostatic_bulk_modulus_GPa": 30.2}, "structure": {"cell": {"a": 9.326, "b": 3.44, "c": 6.784, "beta": 111.57}, "sites": [["Mg", "2a", 0, 0, 0], ["V", "4i", 0.1952, 0, 0.6596], ["O", "4i", 0.0417, 0, 0.7267], ["O", "4i", 0.3085, 0, 0.4364], ["O", "4i", 0.3489, 0, 0.8854]], "relaxed_in": "r²SCAN", "starting_structure": "a measured one from the Crystallography Open Database"}, "ground_state": {"method": "r²SCAN", "program": "dft", "energy_above_hull_meV_per_atom": 13, "band_gap_eV": 3.0, "magnetic_order": "none"}, "notes_on_the_results": {"notes": ["With 0.5% less and more volume (steps of 0.005 in ln V), and the shape and atoms relaxed, the pressure changes by +0.159 and −0.142 GPa, which is a bulk modulus of 30.2 GPa. Each 1% of volume changes a by 0.27%, b by −0.11% and c by 0.50%, and the angles too.", "The r²SCAN gap changes by −10.0 meV when squeezed and by +10.0 meV when stretched, so dE/d ln V is 1.99 eV and dE/dP is −66.1 meV per GPa.", "The least direct gap changes by −11.1 meV when squeezed and by +11.1 meV when stretched, so its dE/d ln V is 2.22 eV and its dE/dP is −73.5 meV per GPa.", "The usual steps of 2%, with a looser tolerance on the forces, were set aside, since their pressures changed unevenly. That may be the crystal's own response, in which case these results hold only for small changes of volume, or it may be numerical, as where a run ends in a higher electronic state. Even at the small step the two sides' moduli differ by about a tenth or more, so their mean is rough.", "The three cells that give the values were all relaxed in the DFT code. The run times, inputs and messages also cover those of the larger steps.", "The remaining notes are on the crystal's structure and ground state.", "The crystal lies 13 meV per atom above another structure of this formula, one built by analogy with a form of NiV₂O₆, in space group C2/c."]}, "run_times": {"this_property": ["r²SCAN relaxation in a fixed cell, 9 runs (9 atoms, 450 k-points): from 11 s to 25 s (both of those: 3 steps) on 16 vCPUs, summing to 2.5 min.", "r²SCAN relaxation in a fixed cell, 3 runs (9 atoms, 450 k-points): from 49 s (3 steps) to 67 s (5 steps) on 4 vCPUs (Intel Xeon), summing to 2.8 min.", "r²SCAN single point with band energies, 6 runs (9 atoms): from 15 s (108 k-points, bands at 94 k-points) to 17 s (120 k-points, bands at 105 k-points) on 4 vCPUs (Intel Xeon), summing to 94 s.", "Together these used 57 vCPU-minutes."]}}